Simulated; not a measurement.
{"formula": "AgInO2", "space_group": "R-3m", "property": "band gap", "method": {"name": "HSE06, without phonons or spin–orbit coupling, but for the values that name the coupling", "program": "dft", "known_error": "In our tests on 80 compounds of Cu or Ag, HSE06 missed the measured gap by 0.35 eV on average, and was usually too narrow."}, "notes": ["HSE06's band edges were sought on its k-mesh, at points where the ground state's bands lie at or near their edges, and where its own levels pointed to a narrower gap. So a place that symmetry doesn't fix is usually taken from those bands, and is only rough.", "Coordinates of k are in the reciprocal axes of the conventional cell."], "structure": {"cell": {"a": 3.284, "c": 18.951}, "sites": [["Ag", "3a", 0, 0, 0], ["In", "3b", 0, 0, 0.5], ["O", "6c", 0, 0, 0.11]], "relaxed_in": "r²SCAN", "starting_structure": "a measured one from the Crystallography Open Database"}, "values": {"band_gap_eV": 1.62, "gap_type": "indirect", "valence_top_at": "near k = (0.16, 0.42, 1)", "conduction_bottom_at": "Γ", "least_direct_gap_eV": 2.52, "least_direct_gap_at": "Γ", "band_gap_with_spin_orbit_eV": 1.61}, "measured": ["The measured optical gap is 2.1 eV, from a Tauc plot, at an unstated temperature, by diffuse reflectance, on a powder, taken here to be of the form with space group R-3m (Zwiener et al., 2019).", "A measured optical gap includes the effect of vibrations, which usually narrow it, by as much as 1 eV in the widest gaps. The exciton's binding lowers it too, and only some calculations include that. It can lie above a calculated one where the gap is indirect or forbidden, or where it is read from a Tauc plot, which depends on the kind of transition that is assumed.", "Measured: band gap 1.92 eV (α, delafossite).", "Measured: optical gap 1.9 eV (optical onset).", "Measured: smallest direct gap 3.0 eV (3-layer polytype, powder, diffuse reflectance)."], "ground_state": {"method": "r²SCAN", "program": "dft", "energy_above_hull_meV_per_atom": 0, "band_gap_eV": 0.73, "magnetic_order": "none"}, "notes_on_the_results": {"notes": ["The gap with spin–orbit coupling is HSE06's, less the 0.01 eV that the coupling takes from the gap in r²SCAN on this structure."]}, "run_times": {"this_property": ["HSE06 single point with band energies (4 atoms, 256 k-points, bands at 3 k-points): 38 s on 16 vCPUs (AMD EPYC).", "r²SCAN+SOC single point with band energies (4 atoms, 256 k-points, with a search for the band edges): 20 s on 4 vCPUs (AMD EPYC).", "Together these used 11 vCPU-minutes.", "Of these, the runs added for a study of the band edges with spin–orbit coupling used 80 vCPU-seconds."]}}